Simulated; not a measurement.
{"material": "amorphous Hf₆₇Al₃₃ oxide", "nominal_atomic_percent": {"Al": 11.64, "Hf": 23.63, "O": 64.73}, "how_its_cells_were_made": "The learned potential PET-MAD-S 1.6 cooled 6 melts of about 102 atoms (starting temperature 4100 to 4400 K) at 90 to 98 K/ps, with its pressure corrected to DFT's, to 45% of their starting temperature, and then to 300 K in a few ps. VASP, in r²SCAN+rVV10 without spin, then relaxed each glass's atoms and volume at 0 K. Springs kept the hot anions from pairing. So fast a quench leaves more disorder than a real glass has, and the composition may really crystallise or unmix.", "cell": "Number 1 of 6. One cell's values scatter about the glass's.", "atoms_in_the_cell": {"Al": 12, "Hf": 24, "O": 66}, "structure": {"method": "A learned potential's quench, last relaxed in r²SCAN+rVV10 by our DFT code.", "cubic_cell_side_angstrom": 10.662, "positions_angstrom": {"Al": [[4.82, 8.03, 3.9], [8.69, 1.16, 6.53], [7.32, 9.55, 7.38], [7.73, 3.6, 4.47], [6.08, 10.44, 4.83], [1.54, 3.73, 6.73], [2.87, 9.2, 5.44], [9.66, 5.91, 7.7], [3.08, 5.47, 8.94], [1.44, 6.77, 6.73], [2.37, 8.71, 8.77], [9.84, 5.96, 3.2]], "Hf": [[10.38, 0.06, 2.02], [3.19, 9.07, 1.41], [3.34, 1.7, 4.79], [4.44, 2.47, 8.23], [10.0, 8.81, 5.31], [2.29, 6.41, 3.5], [8.56, 5.8, 10.57], [8.84, 3.1, 1.8], [6.28, 6.99, 8.75], [5.64, 4.32, 10.55], [5.03, 10.41, 9.56], [10.03, 8.66, 9.28], [7.51, 6.63, 5.45], [0.42, 3.48, 9.85], [6.26, 0.93, 2.15], [7.54, 3.6, 7.84], [4.5, 5.21, 5.98], [1.27, 3.35, 3.08], [8.39, 0.79, 10.04], [0.98, 6.57, 0.63], [4.99, 4.28, 3.08], [1.43, 0.54, 7.13], [6.64, 7.22, 1.95], [3.31, 2.02, 0.78]], "O": [[2.65, 6.07, 5.58], [5.46, 0.78, 7.95], [3.8, 3.61, 9.94], [9.55, 4.67, 9.03], [9.93, 9.66, 3.58], [4.81, 9.24, 5.24], [9.38, 6.94, 4.66], [3.14, 4.37, 7.48], [6.89, 10.19, 3.3], [7.28, 0.12, 6.11], [6.29, 2.74, 9.42], [2.8, 2.01, 2.89], [6.51, 4.88, 4.63], [8.13, 8.4, 6.3], [6.94, 7.3, 0.01], [2.11, 0.12, 5.15], [2.61, 7.02, 8.08], [10.25, 4.74, 0.98], [4.46, 6.21, 4.0], [9.84, 7.31, 0.1], [6.59, 0.17, 0.06], [10.47, 1.98, 2.69], [0.87, 9.99, 8.6], [1.55, 2.94, 5.12], [0.72, 5.11, 3.83], [8.25, 1.14, 1.55], [3.12, 1.79, 6.85], [8.52, 1.82, 8.18], [7.0, 2.76, 3.08], [3.02, 8.43, 3.74], [3.67, 8.99, 10.03], [5.67, 3.74, 7.08], [7.58, 4.14, 0.71], [5.84, 6.58, 6.75], [8.43, 6.41, 2.09], [1.29, 8.14, 10.1], [5.6, 5.55, 1.64], [1.6, 10.28, 1.65], [8.35, 5.21, 6.71], [0.48, 7.06, 2.53], [4.2, 3.6, 4.83], [8.18, 2.7, 5.87], [8.45, 7.06, 8.68], [7.02, 5.11, 9.17], [9.62, 2.34, 10.58], [2.76, 7.09, 1.47], [10.15, 0.17, 6.27], [9.04, 4.28, 3.5], [8.53, 9.95, 8.58], [4.68, 5.97, 9.51], [2.86, 9.58, 7.24], [1.25, 8.21, 5.56], [5.03, 8.46, 2.15], [0.92, 2.56, 8.02], [5.03, 2.91, 1.48], [1.61, 5.19, 9.87], [5.12, 1.1, 4.15], [10.58, 7.5, 7.55], [0.54, 5.18, 6.95], [2.94, 4.62, 2.63], [6.01, 8.94, 8.37], [4.35, 0.25, 1.28], [6.59, 7.61, 3.98], [1.5, 2.81, 0.77], [3.49, 1.12, 9.61], [9.71, 10.11, 0.18]]}}, "density": {"method": "The volume that VASP's r²SCAN+rVV10 gave after the learned potential's quench.", "known_error": "It was 4% from the measured density (root mean square) in 45 oxide glasses and dense films.", "g_per_cm3": 7.76}, "thermal_conductivity": {"method": "Calculated by the harmonic theory of Allen and Feldman, in r²SCAN+rVV10 without spin, by our plane-wave PAW DFT code. That relaxed the cell's atoms again at its volume, to 0.003 eV/Å, and found its force constants by perturbation theory, at 500 eV and Γ. They were interpolated to 4×4×4 wavevectors, with the long-ranged forces of the Born charges. A mode's diffusivity sums its couplings to the others by the heat flux, and we gave that sum's delta function a Gaussian's standard deviation of 1.2 meV, which is four spacings of the lower half of the modes. The modes have Bose–Einstein statistics, and the structure is frozen at every temperature. Anharmonicity, the long free paths of sound waves, any electrons' heat and a film's interfaces are left out.", "known_error": "It usually reads low, and it failed its check on films. For about 55 bulk oxide glasses at room temperature, it gave a median 0.8 of the measured value, and 0.65 to 1.1 for eight in ten. About a quarter of those were measured as diffusivities, which we multiplied by our own heat capacities. For 19 oxide and nitride films the median was 0.8 too, but that range was 0.5 to 1.6, and it predicted the changes between one laboratory's films no better than assuming none. In–Zn and In–Ga–Zn oxides read 0.45 to 0.75, and no oxide of Hf or Zr could be checked. Other temperatures are nearly unchecked, and the cold values can be much lower still, as Si₃N₄'s was at 100 K.", "at_300_k_w_per_m_k": 0.855, "along_x_y_and_z_at_300_k_w_per_m_k": [0.87, 0.834, 0.86], "by_temperature_w_per_m_k": {"100 K": 0.379, "150 K": 0.544, "200 K": 0.678, "250 K": 0.779, "300 K": 0.855, "400 K": 0.952, "500 K": 1.01, "600 K": 1.04}}, "dielectric_response": {"method": "Perturbation theory in r²SCAN+rVV10 by our DFT code, on a shifted 2×2×2 mesh, with the ions' part from the harmonic modes at Γ. One soft mode can dominate that part in a cell.", "known_error": "These weren't themselves checked against measurements. In 356 oxide cells both constants were a median 2% above those of a method in VASP, whose static constant erred by about 25% against measured oxides. That one was 1.6 to 1.8 times too high for five of nine films with much La or Zr, and only 0.4 to 0.6 of the four highest measured constants, those of Nb₂O₅, SrTa₂O₆, LaLuO₃ and a bismuth borate.", "electronic_dielectric_constant": 3.88, "static_dielectric_constant": 15.8, "mean_born_charges_e": {"Al": 2.98, "Hf": 4.82, "O": -2.29}}, "run_times": ["r²SCAN+rVV10 relaxation, perturbation theory with a field and Allen–Feldman sums in our DFT code (102 atoms): 775 s on 16 vCPUs (AMD EPYC)."]}